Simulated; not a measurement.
{"formula": "K4MnNp3O12", "space_group": "Im-3m", "property": "refractive index and optical absorption", "method": {"name": "r²SCAN by independent particles, moved to HSE06's gap, without excitons, local fields, phonons or spin–orbit coupling", "program": "dft", "known_error": "We have no test on magnets, and in our tests on 54 other crystals with direct gaps over 1.2 eV, it missed the refractive index measured below the gap by 3% on average."}, "notes": ["Spin–orbit coupling, which is left out, splits a partly filled f shell, and may change the gap and this spectrum markedly.", "The onsets share the error of HSE06's gap. We have no test on such magnets, and in our tests on four magnetic dioxides of actinides HSE06 missed the measured gap by 0.3 eV on average.", "The remaining notes are on the crystal's structure and ground state.", "A partly filled 5f shell has several states in r²SCAN, and a calculation can end in one that is up to 0.1 eV per atom above the lowest, with another gap and another ranking of the magnetic orders.", "The ground state's moments on neptunium are the spins alone, without the orbital moments that spin–orbit coupling brings. The real moments on neptunium, and their order, may be quite different, or they may vanish.", "r²SCAN puts the filled 5f levels of neptunium too high and the empty ones too low, so the real gap may be much wider than r²SCAN's, as it was by 1.5 to 2 eV in our tests of three dioxides.", "With spin–orbit coupling a gap in r²SCAN is usually too narrow, so it needn't be nearer the real one than the gap without.", "r²SCAN can choose the wrong magnetic order, or give one to a crystal that really has none."], "caution": "Some of these results are doubtful; see the notes after them.", "values": {"refractive_index_at_long_wavelengths": 2.13, "electronic_permittivity": 4.53, "refractive_index_at_589_nm": 2.22, "abbe_number": 17, "onset_of_direct_absorption_at_1_per_μm_eV": 3.3, "onset_above_band_gap_eV": 0.32, "onset_of_direct_absorption_at_10_per_μm_eV": 4.01, "direct_absorption_at_589_nm_per_μm": 0, "efficiency_of_an_ideal_solar_cell_0.5_μm_thick_by_direct_absorption_percent": 2.0}, "structure": {"cell": {"a": 8.413}, "sites": [["K", "8c", 0.25, 0.25, 0.25], ["Mn", "2a", 0, 0, 0], ["Np", "6b", 0, 0.5, 0.5], ["O", "12d", 0.25, 0, 0.5], ["O", "12e", 0.2659, 0, 0]], "relaxed_in": "r²SCAN", "starting_structure": "a calculated one from the Alexandria database"}, "ground_state": {"method": "r²SCAN", "program": "dft", "energy_above_hull_meV_per_atom": 23, "magnetic_order": "antiferromagnetic"}, "notes_on_the_results": {"notes": ["Every transition is moved up by 1.69 eV, which makes the least direct gap 3.09 eV, as in HSE06. The band gap in HSE06 is 2.98 eV, and without phonons nothing is absorbed between the two. The calculated cell, of 40 atoms, is nearly 8 copies of a smaller one, whose bands it folds together, so the least direct gap here may be an indirect gap of that smaller cell.", "The transition across r²SCAN's least direct gap is forbidden or nearly so: its Kane energy 2|p|²/m is under 0.01 eV. The first transition at that point whose mean Kane energy is 1 eV or more lies 1.17 eV higher.", "Up to 10 eV, the mean ε₂, smoothed by 0.1 eV, has peaks of 7.8 at 5.1 eV, 4.6 at 6.9 eV, 3.8 at 7.6 eV and 3.5 at 8.8 eV.", "Sunlight (AM1.5G) offers 2.0 mA/cm² above the band gap of 2.98 eV, of which a film 500 nm thick on a mirror, with no reflection at its front, absorbs 0.8 by direct transitions. With only the radiative loss of a perfect absorber with that gap, a film's efficiency would be 2.0%. That is as uncertain as the absorption near the edge.", "The shift exceeds the gap that it corrects, so the strength of the absorption near the edge is uncertain. Where that absorption is strong, the index is uncertain too, even at long wavelengths. In a magnet one shift for all transitions is crude, and those within an ion's own shell, which colour many such crystals, are missing. With Np, spin–orbit coupling could lower the edge by anything from almost nothing to about 1.2 eV, and no value from this spectrum is corrected for that. If p, d or f levels of Np form a band edge, spin–orbit coupling mixes them, which can brighten a weak or forbidden transition, though not one that parity forbids. r²SCAN misplaces the f levels of Np, so the transitions from or to them are unreliable.", "The remaining notes are on the crystal's structure and ground state.", "The ground state's band edges weren't searched for again with spin–orbit coupling, so its gap with that may be too wide."]}, "run_times": {"this_property": ["HSE06 single point with band energies, 2 runs (40 atoms, 3×3×3 k-mesh, bands at 3 k-points, spin-polarised): 4.0 to 5.8 min each on 32 vCPUs (Intel Xeon).", "PBEsol+U single point, 2 runs (40 atoms, 4 k-points, spin-polarised): 21 to 24 s each on 4 vCPUs (Intel Xeon).", "PBEsol+U search for the lowest filling of the orbitals (40 atoms, 4 k-points, spin-polarised, light settings): 80 s on 4 vCPUs (Intel Xeon).", "r²SCAN single point with independent-particle optics, 2 runs (40 atoms, 5×5×5 k-mesh, spin-polarised): 71 s (1 k-point for the optics, 134 empty bands) and 33 min (207 empty bands, k·p interpolation between the k-points) on 16 vCPUs (Intel Xeon).", "Together these used 15 vCPU-hours."]}}